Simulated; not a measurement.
{"formula": "AuIn2", "space_group": "Fm-3m", "property": "the elastic constants, and the bulk, shear and Young's moduli", "method": {"name": "small strains, starting from the crystal as relaxed in rev-vdW-DF2", "program": "VASP 6.6.1", "run_in": "rev-vdW-DF2", "as_run": ["VASP strained the relaxed crystal, in rev-vdW-DF2."], "in_general": "The cell is strained slightly along each independent direction, its atoms are relaxed, and the elastic constants are read from the stresses, in the ground state's own method and magnetic order. The moduli are Hill's means for a dense polycrystal at 0 K. They say how a perfect crystal gives at first, and nothing of when it yields or breaks. Our DFT code, VASP or ABINIT gives the forces and stresses, and our own scripts fit the constants to them. Outside our DFT code they also relax the atoms, and they correct VASP's stress for its cutoff."}, "notes": ["VASP strained the relaxed crystal, in rev-vdW-DF2."], "values": {"bulk_modulus_in_GPa": 58, "shear_modulus_in_GPa": 18, "Young's_modulus_in_GPa": 49}, "structure": {"cell": {"a": 6.639}, "sites": [["Au", "4a", 0, 0, 0], ["In", "8c", 0.25, 0.25, 0.25]], "relaxed_in": "rev-vdW-DF2", "starting_structure": "a measured one from the Crystallography Open Database"}, "notes_on_the_results": {"notes": ["Elastic constants in GPa (atoms relaxed under strains of about 2%): C₁₁ = 80.5, C₁₂ = 46.9, C₄₄ = 18.8.", "A polycrystal, by Hill's mean: bulk modulus 58.1 GPa, shear modulus 18.0 GPa, Young's modulus 48.8 GPa, Poisson's ratio 0.36."]}, "run_times": {"this_calculation": ["The learned potential PET-OMat, finite-difference Hessian to precondition DFT's relaxation, 2 runs (3 atoms): 9 to 10 s each on 4 vCPUs (Intel Xeon).", "VASP, rev-vdW-DF2 relaxation in a fixed cell for the elastic constants, 2 runs (3 atoms, 16×16×16 k-mesh, 3 steps): 6.2 to 6.5 min each on 16 vCPUs (Intel Xeon).", "Together these used 3.4 vCPU-hours."]}}